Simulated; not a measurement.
{"formula": "SrMn(SeO4)2", "space_group": "R-3", "property": "dielectric response", "method": {"name": "r²SCAN+U (U = 1.7 eV on Mn) finite displacements for the vibrations and the Born charges, by forces and Berry phases, and HSE06 perturbation theory for the electronic permittivity, at 0 K, in its magnetic order", "program": "dft", "known_error": "In our tests of this method on magnetic insulators in which HSE06 gave a value, most of them with a U, the electronic permittivity was typically 5% from the measured one (12 crystals, whose mean errors reached 10%), and the static one typically 7% (15, many measured at room temperature, whose mean errors reached 21%)."}, "notes": ["Perturbation theory here doesn't take r²SCAN with spin, so the electronic permittivity is HSE06's, on the same structure.", "The indices and the reflectance, at normal incidence, hold well below the gap and above the vibrations, and the polarisability is by Clausius and Mossotti's relation. A single permittivity is a mean over directions, and the single index and the reflectance follow from the mean electronic permittivity. The principal indices are listed lowest first, and the birefringence is their spread.", "Tensors have x along a and y in the plane of a and b, and a Born tensor is that of the atom at its site's listed position, with a row for each direction of the field. An element's sites are numbered in the structure's order.", "The listed frequencies are harmonic, at Γ and transverse, with each degenerate set given once. Stability away from Γ wasn't calculated.", "The remaining notes are on the crystal's structure and ground state.", "In our tests on oxides of divalent Mn or Ni, the gap in r²SCAN with a U was mostly too narrow, by up to 1.8 eV.", "r²SCAN+U can choose the wrong magnetic order, or give one to a crystal that really has none."], "caution": "The crystal's structure or ground state is in some doubt; see the notes after the results.", "structure": {"cell": {"a": 5.021, "c": 21.846}, "sites": [["Sr", "3a", 0, 0, 0], ["Mn", "3b", 0, 0, 0.5], ["Se", "6c", 0, 0, 0.2483], ["O", "6c", 0, 0, 0.3237], ["O", "18f", 0.009, 0.3188, 0.7735]], "relaxed_in": "r²SCAN+U (U = 1.7 eV on Mn)", "starting_structure": "a calculated one from the Alexandria database"}, "values": {"static_permittivity": 12.0, "electronic_permittivity": 3.03, "ionic_permittivity": 9.0, "refractive_index": 1.74, "principal_refractive_indices": [1.716, 1.753, 1.753], "birefringence": 0.037, "reflectance_below_the_gap": 0.073, "electronic_polarisability_Å3_per_formula_unit": 15.3, "static_permittivity_tensor": [[13.3, 0, 0], [0, 13.3, 0], [0, 0, 9.59]], "electronic_permittivity_tensor": [[3.07, 0, 0], [0, 3.07, 0], [0, 0, 2.94]], "born_charges_e": [{"site": "Sr", "mean": 2.55, "tensor": [[2.63, -0.09, 0], [0.09, 2.63, 0], [0, 0, 2.39]]}, {"site": "Mn", "mean": 2.64, "tensor": [[2.61, 0.45, 0], [-0.45, 2.61, 0], [0, 0, 2.71]]}, {"site": "Se", "mean": 3.36, "tensor": [[3.42, -0.26, 0], [0.26, 3.42, 0], [0, 0, 3.23]]}, {"site": "O1", "mean": -1.44, "tensor": [[-1.23, 0.05, 0], [-0.05, -1.23, 0], [0, 0, -1.84]]}, {"site": "O2", "mean": -1.51, "tensor": [[-1.51, 0.42, 0.38], [0.39, -1.7, -0.2], [0.36, -0.18, -1.31]]}], "infrared_active_frequencies_cm-1": [67, 102, 103, 176, 189, 279, 331, 387, 423, 830, 850, 862], "permittivity_that_each_adds": [3.41, 1.33, 1.47, 0.23, 1.25, 0.06, 0.09, 0.34, 0.42, 0.02, 0.28, 0.09], "other_optical_frequencies_cm-1": [118, 148, 184, 272, 359, 428, 432, 833, 848, 895], "highest_polar_longitudinal_frequency_cm-1": 914}, "ground_state": {"method": "r²SCAN+U", "program": "dft", "energy_above_hull_meV_per_atom": 81, "magnetic_order": "ferromagnetic", "kind_of_order_is_decided_in_this_method": false}, "notes_on_the_results": {"notes": ["Of the 9.00 that the ions add to the mean permittivity, 3.41 comes from the vibration at 67 cm⁻¹ (kinetic energy 48% Sr and 42% O), 1.47 from that at 103 cm⁻¹ (76% Sr, 13% Se and 12% O) and 1.33 from that at 102 cm⁻¹ (60% O and 31% Sr). The polar vibrations' mean frequency, weighted by what each adds and taken over inverse squares, is 91 cm⁻¹.", "The lowest optical vibration's kinetic energy is 48% Sr and 42% O, and the highest one's 78% O and 22% Se.", "The structure's symmetry forbids piezoelectricity.", "For comparison, the crystal was relaxed again and calculated wholly in PBEsol, with a U of 3.9 eV on Mn. Its volume there is 0.5% smaller. Its gap on the k-mesh is then 2.46 eV. That gives a mean electronic permittivity of 3.42 and a static one of 15.9, with the lowest vibration at 52 cm⁻¹. That relaxation, and any run in PBEsol with phonons or Berry phases, count in this record's times, but not in its values.", "The remaining notes are on the crystal's structure and ground state.", "The magnetic order is undecided, since the lowest states are too close to rank with confidence.", "The gap depends on the order: in r²SCAN+U and on the same k-points, another state, with opposed spins and no net moment, has a gap that is 0.12 eV wider."]}, "run_times": {"this_property": ["r²SCAN+U finite-difference Γ-point phonons with their ground state (12 atoms, 81 k-points, spin-polarised): 75 s on 16 vCPUs (AMD EPYC).", "r²SCAN+U single point with Berry-phase polarisation (12 atoms, 5×5×5 k-mesh, spin-polarised): 11 s on 4 vCPUs (AMD EPYC).", "r²SCAN+U single point with Berry-phase polarisation, 12 runs (12 atoms, 5×5×5 k-mesh, spin-polarised): 11 to 15 s each on 16 vCPUs (AMD EPYC), summing to 2.6 min.", "HSE06 single point (12 atoms, 25 k-points, spin-polarised): 13 s on 16 vCPUs (AMD EPYC).", "HSE06 DFPT permittivity and Born charges with their ground state (12 atoms, 25 k-points, further k-points of its own for the field's response, spin-polarised): 2.1 min on 16 vCPUs (AMD EPYC).", "PBEsol+U single point, 2 runs (12 atoms, spin-polarised): 9 s (81 k-points) and 18 s (256 k-points) on 4 vCPUs (AMD EPYC).", "PBEsol+U relaxation (12 atoms, 81 k-points, spin-polarised, 6 steps): 18 s on 4 vCPUs (AMD EPYC).", "PBEsol+U single point with band energies (12 atoms, 256 k-points, bands at 68 k-points, spin-polarised): 11 s on 16 vCPUs (AMD EPYC).", "PBEsol+U single point with band energies, 2 runs (12 atoms, 256 k-points, spin-polarised): 19 s (bands at 25 k-points) and 20 s (bands at 15 k-points) on 4 vCPUs (AMD EPYC).", "PBEsol+U DFPT Γ-point phonons, permittivity and Born charges with their ground state (12 atoms, 81 k-points, further k-points of its own for the field's response, spin-polarised): 41 s on 16 vCPUs (AMD EPYC).", "Together these used 2.0 vCPU-hours."]}}